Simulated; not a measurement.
{"formula": "Li2BaNpF8", "space_group": "C2", "property": "orbital make-up of the electronic states", "method": {"name": "r²SCAN+U (U = 1 eV on Np), with Löwdin's projections of the states", "program": "dft", "known_error": "We haven't tested it with a U on an f shell, and without a U another choice of orbitals often changes a share by 10 to 60% of itself, and typically moves a centre by 0.1 eV, or by 0.3 for an early metal's d and 0.7 for a metal's p."}, "notes": ["The DFT code projects the states on free atoms' orbitals, made orthogonal by Löwdin's method, and our own script averages over energy, so counts and shares are approximate.", "A shell's centre is the mean energy of the middle 80% of its filled states, over all its element's atoms, and its marks are the means around their 10% and 90% points. Its count includes its share of the bonds, so a formally empty shell has one too.", "What a shell has below the lowest energy that is counted, as in the 2s bands of N, O and F, is left out, so its count can be short.", "Energies are from the valence-band top, and states are counted down to −12 eV, or −17 for Ba 5p. A shell may have gaps between its marks, so its centre is a mean and needn't be a level. Weight in a distant band can pull a mark far out, and the centre too.", "The U lowers the filled states of the shell that it acts on and raises the empty ones, so these figures depend on its size.", "In reality the 5f states of Np are much changed by spin–orbit coupling and by correlation, which are left out, so their figures are only a rough guide.", "The shares of the highest filled and the lowest empty state are means over any states that are degenerate with them. Those within 0.3 eV can differ, since a flatter band nearby can outweigh that state.", "The rest of the states lies in shells that aren't named, such as most elements' outer s, or in no orbital, as between the atoms. Most metals' empty p shells aren't projected on, so their neighbours' counts and shares take in part of that weight.", "The empty d shell of Ba is projected on for the shares, and not for the counts.", "The d shells of Ba and Np are wide enough to take in part of the neighbours' states, so their weight in the filled states can be too high.", "These states are calculated without spin–orbit coupling, which would split Ba 5p.", "The remaining notes are on the crystal's structure and ground state.", "The ground state's moments on neptunium are the spins alone, without the orbital moments that spin–orbit coupling brings. The real moments on neptunium, and their order, may be quite different, or they may vanish.", "With spin–orbit coupling a gap in r²SCAN+U is usually too narrow, so it needn't be nearer the real one than the gap without.", "r²SCAN+U can choose the wrong magnetic order, or give one to a crystal that really has none."], "caution": "The crystal's structure or ground state is in some doubt; see the notes after the results.", "structure": {"cell": {"a": 7.489, "b": 11.89, "c": 5.274, "beta": 134.09}, "sites": [["Li", "2a", 0, 0, 0], ["Li", "2b", 0, 0.2382, 0.5], ["Ba", "2a", 0, 0.494, 0], ["Np", "2b", 0, 0.7471, 0.5], ["F", "4c", 0.1158, 0.9019, 0.8468], ["F", "4c", 0.1649, 0.3054, 0.3826], ["F", "4c", 0.2214, 0.6789, 0.0516], ["F", "4c", 0.2278, 0.5864, 0.6052]], "relaxed_in": "r²SCAN+U (U = 1 eV on Np)", "starting_structure": "a calculated one from the Alexandria database"}, "values": {"filled_shells": {"Ba 5p": {"electrons_per_atom": 5.9, "centre_eV": -10.03, "lower_mark_eV": -10.1, "upper_mark_eV": -8.0}, "Np 6d": {"electrons_per_atom": 1.2, "centre_eV": -4.23, "lower_mark_eV": -4.6, "upper_mark_eV": -3.5}, "Np 5f": {"electrons_per_atom": 3.5, "centre_eV": -0.84, "lower_mark_eV": -3.6, "upper_mark_eV": 0.0}, "F 2p": {"electrons_per_atom": 5.6, "centre_eV": -3.2, "lower_mark_eV": -4.4, "upper_mark_eV": -2.2}}, "shares_within_0.3_eV_of_the_valence_band_top_percent": {"Np 5f": 84, "F 2p": 14, "the rest": 1}, "shares_within_0.3_eV_of_the_conduction_band_bottom_percent": {"Np 5f": 91, "F 2p": 6, "Np 6d": 1, "the rest": 1}, "shares_of_the_highest_filled_state_percent": {"Np 5f": 82, "F 2p": 17, "the rest": 1}, "shares_of_the_lowest_empty_state_percent": {"Np 5f": 91, "F 2p": 6, "Np 6d": 1, "the rest": 1}, "other_spins_edge_below_the_valence_band_top_eV": 1.99, "other_spins_edge_above_the_conduction_band_bottom_eV": 0.85, "top_and_bottom_have_opposite_spins": false}, "ground_state": {"method": "r²SCAN+U", "program": "dft", "energy_above_hull_meV_per_atom": 22, "magnetic_order": "ferromagnetic", "kind_of_order_is_decided_in_this_method": false}, "notes_on_the_results": {"notes": ["The highest energy at which Ba 5p holds most of the states is −9.97 eV, and the next band begins 5.30 eV above that.", "The remaining notes are on the crystal's structure and ground state.", "The magnetic order is undecided, since the lowest states are too close to rank with confidence.", "The electrons with a U may settle in several states, and this is the lowest that a search found in this cell. An order of f orbitals can distort a crystal far more here than it really does."]}, "run_times": {"this_property": ["r²SCAN+U single point with density of states, 2 runs (12 atoms, 5×5×5 k-mesh, 12×12×12 k-mesh for the density of states, spin-polarised): 2.8 min each on 16 vCPUs (Intel Xeon).", "Of these, the runs added for the analysis of the shells (methods run: r²SCAN+U) used 45 vCPU-minutes.", "Of these, the runs added for the analysis of the band edges (methods run: r²SCAN+U) used 44 vCPU-minutes.", "A calculation may also rest on runs that weren't added for it."]}}